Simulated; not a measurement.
{"property": "capture of carriers at a defect's level", "host": "wurtzite GaN", "formula": "GaN", "space_group": "P6_3mc", "defect": "Al on a site of Ga next to As on a site of N", "symbol": "Al_Ga–As_N", "level": "(+2/+1)", "series": ["Capture at the levels of Al_Ga–As_N in wurtzite GaN", "Capture at the (+2/+1) level of Al_Ga in wurtzite GaN, alone and with a neighbouring defect", "Capture at the (+2/+1) level of As_N in wurtzite GaN, alone and with a neighbouring defect"], "method": "Every value is calculated by DFT, and not measured, in our plane-wave PAW DFT code. Each is under its method's name: the screened hybrid HSE06; DD-r²SCAN, which is r²SCAN with a share of 1/ε∞ = 0.184 of unscreened exact exchange; the middle-range hybrid HISS; or plain r²SCAN, whose gap is too narrow. The cell has 156 sites, on r²SCAN's lattice, with one mean-value k-point and smooth cutoffs centred on 480 eV (HSE06 and HISS) and 510 eV (DD-r²SCAN and r²SCAN). Each charge's start came from a search of many sites, shapes and spins in r²SCAN and HSE06, on an earlier build. HSE06 relaxed those starts. To find two states that a downhill path joins, one charge's structure is then given the other charge and relaxed. Each method relaxed both states at those spins, and followed each along the line through the minima, with closed shells kept unpolarised. Lower electronic states were searched for at both minima's structures, and not at the other points. The points take a looser SCF tolerance than the default, which moved a test's energy by under 0.2 meV. Where the carrier leaves its orbital on the defect, the difference of the two curves is extended as a straight line. Levels have Kumagai and Oba's correction (Phys. Rev. B 89, 195205), and count from that method's own band edges. The ions beyond the cell are added, as a second vibration that a point charge displaces, to the relaxation energies, Huang–Rhys factors, light, barriers and cross-sections. Cross-sections follow Alkauskas, Yan and Van de Walle (Phys. Rev. B 90, 075202), on each method's anharmonic curves. All take HSE06's electron–phonon coupling with the bands within 26 meV of the edge, uncorrected for the cell's charge, and a point charge's Sommerfeld factor at HSE06's harmonic mean mass. That analysis is by our own code. There is no spin–orbit coupling, dispersion term, vibrational entropy or narrowing of the gap by vibrations.", "lab_check": {"result": "This kind missed most of the marks that were set before it was compared with measurements. Only its levels passed. The figures are HSE06's, mostly for Si, Ge and GaN, and no gate oxide or silicon nitride was checked.", "levels": "Passed in HSE06 and DD-r²SCAN, and missed in the other two. 55 of 57 were found, and missed by 0.13 eV on average (10% of the gap), and by up to 0.67. DD-r²SCAN's missed by 0.13, HISS's by 0.18 and r²SCAN's by 0.28. Differences within a host missed by 0.14 eV, which is 90% of their mean size, though those over 0.2 eV had the right sign in 93% of pairs. The only three in oxides (Ga₂O₃ and ZnO) were all about 0.4 eV too shallow (34 to 71% of their depth). HSE06's gaps of GaN and AlN are 8% too narrow, and the other hybrids' 5 to 16% too wide. Oxides' gaps may be further off.", "relaxation_energies": "Missed. 20 were too large by 0.17 eV on average (53% of the measured mean), as an offset and not a factor, and the other hybrids' were larger still. In GaN about 0.07 eV of that comes from how the measured ones are defined. Changes within a host were good to 28%, and those over 0.1 eV had the right sign in 96% of pairs. Ten phonon energies were 37% too low, largely as they leave out the ions beyond the cell.", "light": "Missed. All 16 energies were too low, by 0.45 eV on average (17%; DD-r²SCAN's missed by 12% and HISS's by 11%) and by up to 1.3 in ZnO, though changes over 0.2 eV within a host all had the right sign. Ten widths in GaN were within 11% on average, but their order was unreliable.", "cross_sections": "Missed badly. 30 of 44 got a value. The 16 that release under three times their relaxation energy were off by a median factor of 10, and by up to 10⁵. The other 14 were off by a median factor of about 6,000, and by up to 10¹⁰ or more, nearly all too low, as were all 7 at attractive centres.", "barriers": "Missed. The cross-sections' own had a value for only 11, which missed by 0.02 eV on average, or as much as their size. Of the 16 classical barriers on the curves, 8 were under 0.1 eV, and the rest were 0.12 to 2.3 eV. So a high barrier or a small cross-section here doesn't show that the real capture is slow."}, "known_error": "A random sample, of 69 levels of 25 defects, was repeated in HSE06 in a cell about twice as large, at one k-point. In gaps over 2 eV the levels moved by 0.3% of the gap on average, the relaxation energies by 1.5% of their mean and the barriers by 5% of theirs. In narrower gaps those were 1.3%, 7% and 27%, the last mostly in a few cases. Cross-sections typically moved under twofold, but at worst by over 10⁵ (in Ge). By the later, fuller set of those repeats, about one in nine distances between the minima, and one in seven Huang–Rhys factors, moved by 10% or more. Searching 26 crossings in all coordinates changed their barriers by about 20% of their mean, and lowered 5 by over 0.1 eV. In a small cell, VASP's HSE06 repeated 172 sums of the two relaxation energies to 0.3% of their mean in the wider gaps, and to 0.5% in the narrower. In one more it ended in another electronic state, and was 55% higher. A barrier that rests on an extended curve is rough. Searching 61 defects again, with three times the random moves, found a lower state at 7 of their 183 stable charges (4%).", "definitions": "Q is the mass-weighted distance along the straight line from the higher charge's minimum (x = 0) to the lower's (x = 1). A charge's relaxation energy is its energy at the other's structure above its own minimum. Its phonon energy is from the cell's curvature along Q about that minimum, and its Huang–Rhys factor counts the phonons in its relaxation. A barrier on the curves is the least classical energy at which the two states meet, with the carrier at its band's edge. Tunnelling or a crossing off the line can make a real activation energy far lower, and a repulsive centre's field adds to it. Marcus's is (released − λ)²/4λ, for the mean relaxation energy λ, where the two are within twofold. A capture is inverted if it releases more than the final charge's relaxation energy. Light's energies are vertical ones, between the level and that band's edge. They're given where they lie in the gap and both charges keep the carrier on the defect, and don't show that it glows. A width is at half height, for a Gaussian. It takes one vibration along the line for all those in the cell, and so is narrower than they would give wherever soft and stiff ones both take part. A cross-section is for direct capture by many phonons alone, into one final structure, and is the coefficient over √(3kT/m), with the density-of-states mass. It leaves out capture through excited or hydrogen-like states, other vibrations, Auger capture and light, so a real one can be far larger. The carrier is taken to be in its band, though many oxides trap holes by themselves. A host's atom between the sites, with an empty site beside it, has sometimes just swung aside by about 1 Å, with its bonds whole. A small v is a vacancy.", "notes_with_values_in_HSE06_unless_they_name_another_method": ["Some of these results are doubtful; see the notes after them."], "band_gap_eV": {"HSE06": 3.21, "DD-r²SCAN": 3.69, "HISS": 4.06, "r²SCAN": 2.36}, "level_above_valence_band_eV": {"HSE06": 0.1, "DD-r²SCAN": 0.16, "HISS": 0.37, "r²SCAN": -0.68}, "distance_between_the_minima_u½Å": {"HSE06": 6.5, "DD-r²SCAN": 6.55, "HISS": 6.8, "r²SCAN": 6.22}, "longest_move_of_an_atom_Å": {"HSE06": 0.69, "DD-r²SCAN": 0.69, "HISS": 0.73, "r²SCAN": 0.66}, "part_of_each_relaxation_energy_from_ions_beyond_the_cell_eV": 0.14, "states": [{"charge": 2, "net_spin_μB": 0, "structure_in_HSE06": "One Al lies 0.93 Å from a 4-fold site of Ga, with 4 N at 1.85 to 2.09 Å, 1 As at 2.52 Å and 2 Ga at 2.64 Å. One As lies 0.46 Å from a 4-fold site of N, with 1 N at 2.08 Å, 3 Ga at 2.28 to 2.41 Å and 1 Al at 2.52 Å. Those two atoms are 2.52 Å apart. Of the host's other atoms, these have drawn apart: Ga–N from 1.95 to 2.92 Å.", "relaxation_is_a_rough_one_from_an_extended_curve_in": "HSE06, DD-r²SCAN and r²SCAN", "relaxation_energy_eV": {"HSE06": 0.73, "DD-r²SCAN": 0.66, "HISS": 0.95, "r²SCAN": 0.51}, "phonon_energy_meV": {"HSE06": 31, "DD-r²SCAN": 30, "HISS": 33, "r²SCAN": 25}, "Huang_Rhys_factor": {"HSE06": 21.0, "DD-r²SCAN": 19.0, "HISS": 26.0, "r²SCAN": 16.0}}, {"charge": 1, "net_spin_μB": 1, "structure_in_HSE06": "One Al lies 0.57 Å from a 4-fold site of Ga, with 3 N at 1.85 Å and 1 As at 2.46 Å. One As lies on a 4-fold site of N, with 3 Ga at 2.29 Å and 1 Al at 2.46 Å. Those two atoms are 2.46 Å apart.", "relaxation_energy_eV": {"HSE06": 2.36, "DD-r²SCAN": 2.47, "HISS": 2.71, "r²SCAN": 2.22}, "phonon_energy_meV": {"HSE06": 34, "DD-r²SCAN": 35, "HISS": 37, "r²SCAN": 37}, "Huang_Rhys_factor": {"HSE06": 67.0, "DD-r²SCAN": 69.0, "HISS": 72.0, "r²SCAN": 58.0}}], "electron_capture": {"reaction": "Al_Ga–As_N(+2) + e⁻ → Al_Ga–As_N(+1)", "centre": "attractive", "energy_released_eV": {"HSE06": 3.12, "DD-r²SCAN": 3.53, "HISS": 3.68, "r²SCAN": 3.05}, "barrier_rests_on_an_extended_curve_in": "HSE06, DD-r²SCAN, HISS and r²SCAN", "emitted_light_eV": {"HSE06": 0.76, "DD-r²SCAN": 1.05, "HISS": 0.97, "r²SCAN": 0.82}, "its_width_at_0_K_eV": {"HSE06": 0.46, "DD-r²SCAN": 0.49, "HISS": 0.49, "r²SCAN": 0.49}, "doubts_on_the_cross_section": "In HSE06, HISS and r²SCAN the curves cross close to the minimum at which the coupling was taken, where a coupling that is linear in the move vanishes, so the cross-section may be off tenfold or more, mostly by being too small. An attractive centre often captures much faster through its hydrogen-like states.", "direct_multiphonon_cross_section_at_300_K_cm²": {"HSE06": 3.5e-15, "DD-r²SCAN": 2.4e-16, "HISS": 4.4e-16, "r²SCAN": 4e-15}, "its_range_among_the_hybrids_in_decades": 1.2, "in_HSE06": {"coupling_eV_per_u½Å": 0.18, "coupling_taken_at": "Al_Ga–As_N(+2)", "Sommerfeld_factor_at_300_K": 15.0, "coefficient_at_300_K_cm³_per_s": 9.1e-08, "cross_section_cm²": {"150 K": 2.2e-15, "450 K": 5.6e-15}, "its_activation_energy_near_300_K_eV": 0.03}}, "hole_capture": {"reaction": "Al_Ga–As_N(+1) + h⁺ → Al_Ga–As_N(+2)", "centre": "repulsive", "energy_released_eV": {"HSE06": 0.1, "DD-r²SCAN": 0.16, "HISS": 0.37, "r²SCAN": -0.68}, "barrier_rests_on_an_extended_curve_in": "r²SCAN", "absorbed_light_that_frees_the_carrier_eV": {"HSE06": 2.46, "DD-r²SCAN": 2.64, "HISS": 3.08, "r²SCAN": 1.54}, "direct_multiphonon_cross_section_at_300_K_cm²": {"HSE06": 1.7e-23, "DD-r²SCAN": 2e-21, "HISS": 8.6e-23, "r²SCAN": "under 1e-24"}, "its_range_among_the_hybrids_in_decades": 2.1, "in_HSE06": {"coupling_eV_per_u½Å": 0.0058, "coupling_taken_at": "Al_Ga–As_N(+2)", "Sommerfeld_factor_at_300_K": 0.0056, "coefficient_at_300_K_cm³_per_s": 1.7e-16, "cross_section_cm²": {"150 K": "under 1e-24", "450 K": 3.5e-21}, "its_activation_energy_near_300_K_eV": 0.41}}, "agreement_between_methods": {"the_level_lies": {"in the gap's lower half": "HSE06, DD-r²SCAN and HISS", "outside the gap": "r²SCAN"}, "the_lower_barrier_on_the_curves_is": {"the electron's": "HSE06, HISS and r²SCAN", "neither, within 0.05 eV or both too high": "DD-r²SCAN"}, "the_electron's_capture_is": {"inverted": "HSE06, DD-r²SCAN, HISS and r²SCAN"}, "the_hole's_capture_is": {"not inverted": "HSE06, DD-r²SCAN, HISS and r²SCAN"}, "range_of_λ_among_the_hybrids_as_percent_of_its_mean": 17}, "atoms_in_HSE06": {"orbital_that_takes_the_carrier": "By Löwdin's projections at x = 0.5 and one k-point, which can make like atoms differ, it has 38% on As1 (mostly p) and 20% on N3 (mostly p), and 5% on the half of the atoms that is furthest from the defect.", "bonds_and_near_distances_that_change_most_Å_from_+2_to_+1": ["N3–As1 2.085 → 3.167", "Ga6–N3 2.916 → 1.975", "N4–Al1 2.095 → 2.592", "N4–Ga7 2.235 → 2.011", "Ga4–Al1 2.642 → 2.830", "Ga5–Al1 2.644 → 2.831"], "columns": "atom | place at x = 0, in Å from the defect's middle | move to x = 1, in Å | moments at x = 0 and 1, in μB | Bader charges likewise", "nearest_atoms": ["Al1 | 0.18 0.10 -1.24 | -0.13 -0.08 0.33 | 0.00 0.07 | 2.47 2.44", "As1 | -0.18 -0.10 1.24 | 0.22 0.13 0.31 | 0.00 0.41 | -0.46 -0.92", "N1 | 1.72 -0.91 -1.09 | -0.07 0.01 0.06 | 0.00 0.06 | -1.89 -1.88", "N2 | 0.07 1.94 -1.08 | -0.02 -0.07 0.06 | 0.00 0.06 | -1.89 -1.88", "N3 | -1.27 -0.73 -0.42 | -0.29 -0.17 -0.60 | 0.00 0.06 | -1.70 -1.88", "N4 | 0.07 0.04 -3.33 | -0.03 -0.02 -0.17 | 0.00 0.00 | -1.84 -1.74", "Ga1 | -1.86 -1.07 2.45 | 0.03 0.02 -0.12 | 0.00 0.02 | 1.51 1.51", "Ga2 | -0.01 2.08 2.25 | 0.06 0.10 0.08 | 0.00 0.02 | 1.53 1.51", "Ga3 | 1.80 -1.05 2.25 | 0.11 0.00 0.08 | 0.00 0.02 | 1.53 1.51", "Ga4 | 0.05 2.05 -3.02 | 0.00 -0.12 0.02 | 0.00 0.01 | 1.68 1.68", "Ga5 | 1.80 -0.98 -3.02 | -0.11 0.05 0.03 | 0.00 0.01 | 1.68 1.68", "Ga6 | -1.57 -0.91 -3.32 | -0.03 -0.02 0.31 | 0.00 0.01 | 1.62 1.68", "Ga7 | 0.08 0.05 -5.57 | -0.04 -0.02 0.06 | 0.00 0.00 | 1.67 1.69"]}, "curves_in_HSE06": {"columns": "x | Q in u½Å | the cell's energy in eV above its own minimum, of Al_Ga–As_N(+2) | of Al_Ga–As_N(+1). Brackets mark a point that the curve leaves out, as one charge's electrons are changing their state there or before it, and a dash one that wasn't obtained.", "points": ["-0.48 | -3.14 | 2.689 | –", "-0.39 | -2.56 | 1.465 | –", "-0.29 | -1.87 | 0.621 | (3.725)", "-0.23 | -1.51 | 0.363 | (3.357)", "0.00 | 0.00 | 0.000 | 2.215", "0.17 | 1.08 | 0.086 | 1.613", "0.33 | 2.17 | 0.247 | 1.121", "0.50 | 3.25 | 0.388 | 0.713", "0.67 | 4.34 | 0.464 | 0.373", "0.83 | 5.42 | 0.485 | 0.114", "1.00 | 6.50 | (0.522) | 0.000", "1.20 | 7.78 | (0.852) | 0.281", "1.27 | 8.29 | – | 0.635", "1.38 | 8.97 | – | 1.452", "1.47 | 9.59 | – | 2.665"]}, "host_crystal": {"primitive_cell_Å": ["3.1839 0.0000 0.0000", "-1.5920 2.7574 0.0000", "0.0000 0.0000 5.1846"], "supercell_matrix": [[3, -1, 1], [-2, -3, 2], [1, -2, -2]], "nearest_image_Å": 12.6, "means_over_directions_in_r²SCAN": {"optical_permittivity": 5.43, "static_permittivity": 9.95, "mean_longitudinal_optical_phonon_meV": 91}, "masses_of_one_band_and_valley_in_HSE06": {"electron": {"density_of_states": 0.2, "harmonic_mean": 0.2}, "hole": {"density_of_states": 1.4, "harmonic_mean": 0.51}}}, "notes_on_the_results": {"notes_with_values_in_HSE06_unless_they_name_another_method": ["In the search for starts Al_Ga–As_N(+2) had another spin within 0.1 eV, so its spin is undecided.", "In r²SCAN the search's lowest Al_Ga–As_N(+2) had a net spin of 2 μB, but that method's values here are at HSE06's spin.", "At the other charge's structure Al_Ga–As_N(+2) has a lower electronic state than the one whose values are given: by 0.32 eV in HISS (net spin 2 μB).", "This Al_Ga–As_N(+1) lies 0.04 eV above the lowest that was found at that charge. The level between the two charges' lowest states is at 0.05 eV from the valence band's edge.", "In the search for starts this pair at +2 and +1 lay above its separated parts at every Fermi level, so there it isn't bound, and would last only while they can't move.", "In HSE06, DD-r²SCAN, HISS and r²SCAN an atom moves by over 0.6 Å, so one straight vibration describes the change only roughly.", "In r²SCAN the level lies outside the gap, so one of the two charges would give up its carrier to a band."]}, "run_times": ["HSE06 relaxation and search for lower electronic states in our DFT code, 3 runs (156 atoms): 23 to 48 s each on one H100.", "HSE06 in our DFT code: both charges' relaxations, the points of both curves, and the searches for lower electronic states (156 atoms): 339 s on one H100.", "HSE06 relaxation of the perfect supercell, and band edges in the primitive cell, in our DFT code (156 atoms): 19 s on one H200.", "HSE06 electron–phonon couplings with the band edges in our DFT code (156 atoms): 54 s on one H100.", "DD-r²SCAN in our DFT code: both charges' relaxations, the points of both curves, and the searches for lower electronic states (156 atoms): 350 s on one H100.", "DD-r²SCAN relaxation of the perfect supercell, and band edges in the primitive cell, in our DFT code (156 atoms): 17 s on one H200.", "HISS in our DFT code: both charges' relaxations, the points of both curves, and the searches for lower electronic states (156 atoms): 471 s on one H100.", "HISS relaxation of the perfect supercell, and band edges in the primitive cell, in our DFT code (156 atoms): 28 s on one H200.", "r²SCAN in our DFT code: both charges' relaxations, the points of both curves, and the searches for lower electronic states (156 atoms): 1,322 s on 32 vCPUs (AMD EPYC 9755).", "r²SCAN relaxation of the perfect supercell, and band edges in the primitive cell, in our DFT code (156 atoms): 12 s on one H200."]}